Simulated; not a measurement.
{"formula": "La2MgTiO6", "space_group": "P2_1/c", "property": "point defect", "of": {"defect": "interstitial H"}, "method": {"name": "HSE06 supercell at one k-point, with the atoms held where r²SCAN left them after a search in PBEsol, and corrected for its size", "program": "VASP 6.6.1, with our DFT code for the band gap and the permittivities, and pydefect 0.10.1 for the correction", "known_error": "Hydrogen's levels were 0.09 eV from measured ones on average in eight semiconductors, though in wide gaps it came out deep where a shallow state is also seen."}, "notes": ["Charges from +1 to −1 were calculated, in a supercell of 80 atoms whose images lie 11.1 Å apart. There, at one mean-value k-point, away from Γ, VASP relaxed eleven defect structures with PBEsol, and then, with r²SCAN, the best at each charge that the defect held. A relaxation stops, often at its first step in the second functional, once it is predicted to gain under 4 meV more in the first or 8 meV in the second, and that gain is counted. One that runs out of steps may have up to 50 meV left. The size correction (after Kumagai and Oba) uses a static permittivity of 30 to 33 by axis.", "Only its likeliest places were calculated, so a lower one may have been missed. Only the nearest neighbours are listed, so longer bonds may be left out.", "In such a compound of Ti, HSE06's gap may be too wide as well as too narrow, and the levels' depths err with it.", "The remaining notes are on the crystal's structure and ground state.", "In a wide-gap oxide of Ti, V, Nb, Ta, Mo or W, the gap in r²SCAN is typically 0 to 15% below the measured edge of absorption, by our tests."], "values": {"host_band_gap_eV": 4.94, "stable_charges": [1, -1], "further_charges_may_be_stable": true, "transition_levels": [{"charges": "+1/-1", "above_valence_band_eV": 4.15, "below_conduction_band_eV": 0.79}]}, "structure": {"cell": {"a": 5.559, "b": 5.587, "c": 9.624, "beta": 125.19}, "sites": [["La", "4e", 0.2562, 0.032, 0.7495], ["Mg", "2a", 0, 0, 0], ["Ti", "2d", 0.5, 0, 0.5], ["O", "4e", 0.1795, 0.0172, 0.257], ["O", "4e", 0.2635, 0.7087, 0.0404], ["O", "4e", 0.3341, 0.2212, 0.0421]], "relaxed_in": "r²SCAN", "starting_structure": "a measured one from the Crystallography Open Database"}, "ground_state": {"method": "r²SCAN", "program": "our DFT code", "energy_above_hull_meV_per_atom": 0, "magnetic_order": "none"}, "notes_on_the_results": {"notes": ["VASP then ran HSE06 on three of the defect's structures and on the perfect cell, with the atoms held. Those are the states that were stable in r²SCAN or might become so, and the hybrid hasn't tested any other charge. The valence-band top is the perfect cell's highest level, moved by r²SCAN's step from its k-point to the true top, and the gap of 4.9 eV is HSE06's by our DFT code.", "As the Fermi level rises through the gap, the defect's charge goes from +1 to −1. (+1/−1) lies 4.15 eV above the valence-band top and 0.79 eV below the conduction-band bottom. It takes more than one electron at once, but there the charge 0 lies 0.01 eV higher, so near that a negative U isn't shown.", "Counting from the valence-band top, the study from r²SCAN's energies, in the same gap, has (+1/−1) at 4.05 eV.", "At a charge of +1, it has 1 O at 0.98 Å. At a charge of −1, it has 1 Ti at 1.77 Å, 2 O at 2.02 Å and 2 La at 2.21 to 2.30 Å."]}, "run_times": {"this_property": ["Our DFT code, r²SCAN single point (20 atoms, 36 k-points): 18 s on 4 vCPUs (AMD EPYC).", "Our DFT code, HSE06 single point with band energies (20 atoms, 24 k-points, bands at 3 k-points): 62 s on 16 vCPUs (AMD EPYC).", "Our DFT code, r²SCAN single point with band energies (20 atoms, 72 k-points, bands at 4 k-points): 31 s on 4 vCPUs (AMD EPYC).", "Our DFT code, r²SCAN DFPT Γ-point phonons, permittivity and Born charges with their ground state (20 atoms, 36 k-points, further k-points of its own for the field's response): 52 s on 16 vCPUs (AMD EPYC).", "pydefect, finite-size charge corrections, 17 runs: 2 to 3 s each on 4 vCPUs (AMD EPYC), summing to 41 s.", "Its runs, timed or not, include those on the perfect crystal, and the semilocal search for the defect's structures."]}}